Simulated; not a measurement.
{"material": "amorphous SiO₂/largely crystalline HfO₂ with an oxide layer of 75% Al and 25% Eu", "family": "dipole layers between amorphous silica and largely crystalline hafnia", "design": {"dopant": "Eu", "codopant": "Al", "share": 75}, "added_cations_1e14_per_cm2": {"Al": 5.44, "Eu": 1.81}, "method": "Learned potentials made this structure. NEP89 quenched the two films, and PET-MAD relaxed them, and then, with every mass set to 25 u, melted the middle of the stack at 5000 K, held it at 3200 K for 4.5 ps, cooled it to 1400 K in 9 ps and then to 100 K, and relaxed it. r²SCAN in VASP at 420 eV (PAW, Γ point, dipole correction) then relaxed it for up to 12 steps, towards 0.12 eV/Å. Atoms tagged 0 stayed where the potentials put them, and those tagged 2 moved as one body. A threshold shift is the vacuum step of a blank, which is the same stack with a layer of HfO₂, less this stack's. The learned potential is poor for open 4f shells, so it melted Y in place of Eu, and only the DFT relaxation tells the two apart. There Eu is trivalent, with its 4f electrons held in the core, so their levels are left out of the gap. Our DFT code has no PAW file of Eu, Gd or Yb with 4f in the core, so VASP calculated these cells. The undoped ones are our DFT code's.", "check_against_measurements": "This method missed its check: for six elements, differences between mean shifts were 0.32 V off, where 0.25 was allowed and predicting no change gives 0.44. That supports a large change's direction, and not its size. The other quantities are unchecked. Measured with Al alone, in other stacks: +40 mV for each 10¹⁴/cm² (Suarez-Segovia et al., IEEE Electron Device Letters), and +0.12 V for 0.56 nm of its oxide (Zheng et al., IEEE Transactions on Electron Devices, 2022). No measured shift was compared for Eu.", "limits": "There is no silicon channel, gate metal or fixed charge, and the layer was put at the interface by hand. The potentials have no explicit long-range electrostatics. PET-MAD's energies favour large dipoles more than r²SCAN's do, so it probably exaggerates differences between layers. The slab's free faces can set its gap. The melt's height is fixed by an assumed volume for each oxide, which the added thickness mostly repeats.", "note": "This is one small glass. Its step scatters from glass to glass by 0.6 to 1.2 V, depending on the layer, so only the mean of many is a prediction. A state's shares are of its weight inside VASP's PAW spheres, and another division would give other shares.", "zero_of_the_shifts": "The blank only adds HfO₂ to HfO₂, which should shift nothing, yet its vacuum step lies 0.26 ± 0.05 V from that of the stack with no layer, for an unknown cause. So the zero of these shifts is unsure by about that much, and those from the blank were mostly more negative than the measured ones.", "threshold_shift_of_all_cells_V": {"mean": 0.061, "standard_error": 0.088, "cells": 125, "mean_from_the_stack_with_no_layer": 0.329}, "r2SCAN": {"vacuum_step_hafnia_less_silica_eV": -1.597, "slab_gap_eV": 4.551, "highest_filled_state_shares": {"O": 0.94, "Si": 0.0, "Hf": 0.06, "Al": 0.0, "Eu": 0.0}, "lowest_empty_state_shares": {"O": 0.15, "Si": 0.0, "Hf": 0.85, "Al": 0.0, "Eu": 0.0}, "threshold_shift_V": 0.104, "largest_force_left_eV_per_angstrom": 0.198, "dopants": {"Al": {"effective_coordination_number": 3.93, "oxygen_bond_angstrom": 1.766, "share_of_its_oxygens_on_Si": 0.4, "share_of_its_oxygens_on_Hf": 0.55}, "Eu": {"effective_coordination_number": 4.29, "oxygen_bond_angstrom": 2.257, "share_of_its_oxygens_on_Si": 0.44, "share_of_its_oxygens_on_Hf": 0.56}}, "Si_O_Si_bridges": 41, "oxygens_on_one_Si": 14, "O_O_bonds": 0}, "HSE06_on_that_structure": {"slab_gap_eV": 5.593}, "structure_from_the_learned_potentials": {"cell_angstrom": [10.5, 10.5, 29.0], "elements": "O Si Si O O Si Si O O Si O O Si O O O O O Si O O O O O O O O O Si O O Si O O O Si Si O O O Si O O O Si O O Si O O Si Si Si O Si O O O O Si O O Si Si Si O Si Si O O O O Hf Hf O Hf Hf O O O Hf Hf O O O O O O O O O O Hf O O O Hf Hf Hf O O O O O O Hf O Hf O O O O O O O O O Hf Hf Hf O O O Hf O O O Hf O O Hf Hf Hf O O Hf O O Hf O O Hf O Hf O O O O Al O O O O Al O Eu O Eu O Al Al O Al Al", "tags": "10001011111010010011000010101010111011110000100001011100011010100010011012111211221212221212222112122111222112121122222121111112121121222211112211111111111111111111", "positions_angstrom": [[10.456, 10.156, 10.546], [2.773, 7.508, 6.297], [5.548, 6.995, 7.101], [3.584, 1.217, 8.042], [2.653, 1.402, 10.648], [3.217, 6.475, 8.808], [10.324, 4.521, 10.719], [1.777, 1.81, 13.237], [5.081, 0.315, 10.336], [6.896, 8.701, 15.846], [7.497, 2.636, 9.444], [2.497, 7.604, 7.897], [9.236, 3.153, 15.023], [8.548, 8.969, 6.139], [0.393, 4.509, 6.876], [9.202, 8.331, 12.245], [6.854, 7.806, 7.613], [10.115, 5.268, 9.239], [3.989, 1.365, 9.683], [5.702, 7.572, 15.786], [9.142, 8.653, 8.71], [6.147, 5.694, 6.34], [2.276, 0.732, 5.91], [8.913, 0.657, 7.676], [0.782, 3.199, 10.903], [10.33, 0.14, 5.532], [0.161, 10.103, 13.248], [8.212, 4.478, 7.583], [10.497, 9.229, 11.923], [4.796, 1.503, 5.76], [8.926, 3.967, 11.364], [2.027, 4.667, 6.83], [2.871, 6.689, 10.375], [8.967, 2.513, 13.559], [4.74, 2.727, 10.077], [0.05, 9.358, 9.13], [6.075, 3.503, 9.666], [6.364, 10.187, 16.094], [6.597, 9.666, 12.161], [1.331, 8.246, 12.026], [6.69, 4.342, 7.04], [7.545, 0.778, 5.416], [4.416, 7.71, 6.145], [2.776, 3.269, 6.42], [6.539, 0.37, 11.138], [5.593, 3.934, 8.182], [2.401, 5.958, 5.862], [9.656, 5.201, 7.691], [9.346, 6.672, 7.08], [7.063, 1.786, 11.86], [8.824, 0.057, 6.144], [2.06, 2.531, 11.692], [1.365, 7.103, 10.863], [0.722, 7.935, 9.647], [1.202, 10.078, 6.237], [2.55, 5.073, 8.318], [4.798, 6.534, 8.462], [0.562, 5.801, 11.421], [6.17, 4.739, 10.703], [6.364, 1.635, 6.173], [6.956, 4.118, 13.049], [6.475, 1.238, 7.755], [7.986, 3.057, 12.374], [3.366, 1.736, 6.527], [7.773, 1.135, 8.738], [0.888, 9.844, 7.828], [6.159, 5.317, 12.254], [8.456, 7.984, 7.405], [6.737, 3.186, 5.928], [6.923, 6.712, 12.298], [7.649, 0.105, 9.948], [1.851, 8.677, 5.644], [4.831, 3.344, 19.446], [4.616, 2.231, 23.158], [2.483, 7.473, 19.356], [10.325, 1.281, 17.214], [2.952, 0.8, 18.038], [2.864, 1.083, 23.582], [3.444, 3.521, 14.942], [8.413, 5.245, 17.868], [2.862, 10.148, 22.055], [6.368, 10.147, 22.053], [1.894, 5.448, 14.11], [4.615, 3.484, 21.576], [4.863, 6.891, 18.586], [6.367, 8.774, 23.523], [9.866, 8.773, 23.534], [8.126, 8.736, 21.572], [6.667, 2.438, 18.783], [2.863, 6.335, 23.584], [6.359, 9.436, 19.602], [4.615, 0.759, 21.768], [9.863, 4.893, 22.059], [8.115, 6.012, 21.764], [6.366, 1.082, 23.581], [1.522, 2.312, 18.01], [8.286, 9.138, 18.965], [4.615, 7.482, 23.155], [3.848, 8.422, 15.841], [1.107, 8.736, 21.572], [8.118, 3.486, 21.575], [9.824, 9.94, 19.993], [9.941, 7.68, 18.752], [1.05, 5.221, 18.093], [1.114, 0.763, 21.766], [2.862, 4.895, 22.062], [4.614, 6.009, 21.769], [0.954, 3.651, 19.402], [6.359, 4.676, 19.984], [6.367, 3.524, 23.53], [10.446, 10.446, 15.696], [8.117, 0.762, 21.763], [2.882, 9.94, 19.892], [8.74, 4.658, 15.136], [1.114, 3.484, 21.579], [2.861, 8.775, 23.523], [6.365, 6.334, 23.582], [8.117, 2.229, 23.157], [6.365, 4.896, 22.058], [3.126, 5.903, 18.3], [4.616, 8.734, 21.572], [6.258, 3.35, 16.032], [7.982, 8.23, 16.98], [6.822, 1.453, 16.99], [7.69, 8.494, 14.435], [9.684, 2.586, 18.814], [9.867, 4.817, 20.012], [8.117, 7.482, 23.154], [2.956, 6.628, 16.404], [9.861, 3.522, 23.533], [1.022, 8.877, 19.464], [1.794, 10.362, 14.41], [1.112, 7.483, 23.156], [2.923, 4.54, 19.883], [9.862, 6.33, 23.584], [9.865, 10.144, 22.057], [9.865, 1.078, 23.584], [1.113, 6.01, 21.768], [4.475, 8.596, 19.427], [4.292, 4.266, 17.666], [3.885, 9.414, 17.552], [8.151, 3.854, 19.396], [2.865, 3.524, 23.534], [1.114, 2.229, 23.161], [3.69, 9.751, 14.45], [10.432, 6.699, 16.131], [4.811, 5.506, 13.136], [3.042, 3.703, 12.107], [7.494, 8.281, 12.624], [1.09, 10.266, 18.02], [8.582, 2.146, 16.17], [0.292, 2.94, 15.52], [8.438, 0.289, 17.873], [1.898, 2.653, 14.857], [2.236, 1.198, 15.843], [7.074, 5.362, 16.103], [4.658, 1.621, 17.071], [9.816, 8.574, 15.043], [1.668, 8.35, 15.047], [4.531, 3.188, 16.275], [10.012, 6.153, 17.794], [3.617, 1.853, 19.541], [1.517, 6.543, 15.353], [3.327, 4.705, 13.472]]}, "structure_after_r2SCAN": {"cell_angstrom": [10.5, 10.5, 29.0], "elements": "O Si Si O O Si Si O O Si O O Si O O O O O Si O O O O O O O O O Si O O Si O O O Si Si O O O Si O O O Si O O Si O O Si Si Si O Si O O O O Si O O Si Si Si O Si Si O O O O Hf Hf O Hf Hf O O O Hf Hf O O O O O O O O O O Hf O O O Hf Hf Hf O O O O O O Hf O Hf O O O O O O O O O Hf Hf Hf O O O Hf O O O Hf O O Hf Hf Hf O O Hf O O Hf O O Hf O Hf O O O O Al O O O O Al O Eu O Eu O Al Al O Al Al", "tags": "10001011111010010011000010101010111011110000100001011100011010100010011012111211221212221212222112122111222112121122222121111112121121222211112211111111111111111111", "positions_angstrom": [[10.526, 10.278, 10.454], [2.773, 7.508, 6.297], [5.548, 6.995, 7.101], [3.584, 1.217, 8.042], [2.741, 1.602, 10.638], [3.217, 6.475, 8.808], [10.338, 4.61, 10.72], [2.005, 2.225, 13.161], [5.091, 0.326, 10.376], [7.075, 9.119, 15.736], [7.561, 2.639, 9.428], [2.497, 7.604, 7.897], [9.522, 3.531, 14.812], [8.548, 8.969, 6.139], [0.393, 4.509, 6.876], [9.389, 8.684, 12.39], [6.854, 7.806, 7.613], [10.115, 5.268, 9.239], [4.058, 1.412, 9.673], [5.804, 8.1, 15.693], [9.142, 8.653, 8.71], [6.147, 5.694, 6.34], [2.276, 0.732, 5.91], [8.913, 0.657, 7.676], [0.886, 3.372, 10.851], [10.33, 0.14, 5.532], [0.491, 10.486, 13.042], [8.212, 4.478, 7.583], [10.701, 9.459, 11.869], [4.796, 1.503, 5.76], [8.971, 3.955, 11.308], [2.027, 4.667, 6.83], [2.855, 6.694, 10.375], [9.095, 2.626, 13.528], [4.882, 2.731, 10.111], [0.05, 9.358, 9.13], [6.169, 3.542, 9.641], [6.802, 10.698, 15.74], [6.651, 9.619, 12.157], [1.442, 8.38, 11.987], [6.69, 4.342, 7.04], [7.545, 0.778, 5.416], [4.416, 7.71, 6.145], [2.776, 3.269, 6.42], [6.566, 0.349, 11.158], [5.593, 3.934, 8.182], [2.401, 5.958, 5.862], [9.656, 5.201, 7.691], [9.346, 6.672, 7.08], [7.162, 1.741, 11.886], [8.824, 0.057, 6.144], [2.229, 2.837, 11.596], [1.379, 7.163, 10.899], [0.71, 7.957, 9.673], [1.202, 10.078, 6.237], [2.55, 5.073, 8.318], [4.798, 6.534, 8.462], [0.484, 5.922, 11.456], [6.336, 4.848, 10.574], [6.364, 1.635, 6.173], [6.993, 4.132, 12.927], [6.475, 1.238, 7.755], [8.059, 3.051, 12.342], [3.366, 1.736, 6.527], [7.773, 1.135, 8.738], [0.888, 9.844, 7.828], [6.408, 5.43, 12.114], [8.456, 7.984, 7.405], [6.737, 3.186, 5.928], [7.369, 6.708, 12.21], [7.643, 0.096, 9.937], [1.851, 8.677, 5.644], [5.152, 3.903, 19.168], [4.921, 2.819, 22.851], [2.778, 8.038, 19.057], [10.564, 1.758, 17.107], [3.253, 1.345, 17.775], [3.17, 1.67, 23.275], [3.678, 4.05, 14.74], [8.75, 5.718, 17.54], [3.168, 10.736, 21.748], [6.673, 10.735, 21.746], [2.185, 6.06, 13.816], [4.92, 4.072, 21.269], [5.151, 7.424, 18.393], [6.673, 9.362, 23.216], [10.171, 9.361, 23.227], [8.431, 9.324, 21.265], [6.963, 2.985, 18.524], [3.168, 6.923, 23.276], [6.624, 10.04, 19.378], [4.921, 1.347, 21.46], [10.168, 5.481, 21.752], [8.42, 6.6, 21.456], [6.671, 1.67, 23.274], [1.774, 2.806, 17.811], [8.553, 9.663, 18.801], [4.92, 8.069, 22.848], [4.004, 8.933, 15.628], [1.412, 9.323, 21.265], [8.423, 4.074, 21.268], [10.146, 10.509, 19.707], [10.235, 8.213, 18.514], [1.362, 5.744, 17.832], [1.419, 1.35, 21.459], [3.167, 5.482, 21.754], [4.919, 6.597, 21.462], [1.249, 4.201, 19.136], [6.678, 5.24, 19.692], [6.672, 4.111, 23.222], [10.689, 11.071, 15.484], [8.422, 1.35, 21.456], [3.168, 10.506, 19.617], [9.073, 5.044, 14.663], [1.419, 4.072, 21.272], [3.166, 9.362, 23.216], [6.67, 6.922, 23.275], [8.422, 2.817, 22.85], [6.67, 5.483, 21.751], [3.438, 6.443, 18.049], [4.921, 9.322, 21.265], [6.575, 3.875, 15.785], [8.118, 8.729, 16.933], [7.1, 1.964, 16.751], [7.857, 8.477, 14.422], [9.984, 3.106, 18.678], [10.157, 5.406, 19.706], [8.422, 8.069, 22.847], [3.174, 7.117, 16.172], [10.166, 4.109, 23.226], [1.314, 9.41, 19.185], [2.036, 10.875, 14.262], [1.417, 8.07, 22.849], [3.221, 5.107, 19.619], [10.167, 6.918, 23.277], [10.17, 10.731, 21.75], [10.17, 1.666, 23.277], [1.418, 6.598, 21.461], [4.757, 9.153, 19.15], [4.57, 4.79, 17.406], [4.197, 9.974, 17.297], [8.449, 4.399, 19.101], [3.17, 4.112, 23.227], [1.419, 2.816, 22.854], [3.904, 10.231, 14.212], [10.648, 7.181, 15.901], [5.071, 5.844, 12.911], [3.178, 4.072, 11.923], [7.694, 8.337, 12.612], [1.408, 10.759, 17.734], [8.88, 2.73, 16.105], [0.579, 3.412, 15.307], [8.688, 0.804, 17.689], [2.192, 3.11, 14.738], [2.6, 1.683, 15.691], [7.471, 5.916, 15.689], [4.984, 2.142, 16.796], [10.005, 9.128, 14.881], [1.882, 8.88, 14.931], [4.85, 3.726, 16.015], [10.308, 6.66, 17.594], [3.936, 2.427, 19.246], [1.739, 7.054, 15.119], [3.529, 5.158, 13.225]]}, "run_times": ["melt and quench of 2 cells with the learned potential PET-MAD, 64 runs (164 atoms): 3,118 to 6,490 s each on 4 vCPUs (AMD EPYC).", "r²SCAN relaxation in VASP, 128 runs (164 atoms): 824 to 10,440 s each on 16 vCPUs (AMD EPYC, Intel Xeon).", "HSE06 single point in VASP, 4 runs (164 atoms): 1,146 to 2,116 s each on 16 vCPUs (AMD EPYC)."]}